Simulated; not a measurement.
{"step": "Ge–H + H on an anion → bare Ge + H₂, in a cell of charge +1", "site": "a dangling bond on Ge, backed by two Ge and one O", "place": "0.3 Å into the Ge from interface 2, the lower (001) face of Ge under Al₂O₃", "stack": "Al₂O₃ on Ge(001)", "series": ["H that takes the H off one passivated site (at H114, a dangling bond on Ge, backed by two Ge and one O) in a stack of Al₂O₃ on Ge(001), by that H", "the step X–H + H on an anion → bare X + H₂, in a cell of charge +1 (X is the site's own atom), at the dangling bonds in a stack of Al₂O₃ on Ge(001)"], "model": "The clean cell has 242 atoms and is 11.4 × 11.4 Å in the plane. It repeats 17 Å of Ge and 13 Å of amorphous Al₂O₃, with no vacuum. The cell is a periodic stack of 17 Å of Ge(001), at its own r²SCAN lattice in the plane, and 13 Å of amorphous Al₂O₃, of about 3.1 g/cm³. The channel's two faces have 25 Ge–O and 4 Ge–H bonds, and 2 Ge–Ge between their own atoms. The film has just enough oxygen to close every shell. The learned potentials NEP89 and PET-MAD melted the film and cooled it over about 140 ps, with restraints that kept the faces' chosen bonds, the layers and a small dipole, and kept it from crystallising. It was chosen from several such quenches for a clean gap and a weak field in the channel, in r²SCAN. r²SCAN made and undid 12 defects in it, to let it settle, and relaxed its atoms and its period. A real interface has many local structures, and this is only one model. ", "method": "Plane-wave PAW DFT in our DFT code, with waves that fade out about a cutoff of 510 eV and end at 561, the one k-point (¼, ¼, ¼) and 0.01 eV of Gaussian smearing. A model of springs sketched routes for this step, with its possible partners and the sides from which they meet. A learned potential followed those, and proposed 3 routes. The meta-GGA r²SCAN took a single point at each one's top, and relaxed the ends of each, with all atoms free in a fixed lattice. It ran a climbing-image nudged elastic band of five inner images on 2 of them, and the one with about the lowest top is given, with a preference for the named bonds and for low ends. The screened hybrid HSE06 then relaxed that route's ends and band again. The values in the double range-separated hybrid HISS are single points on HSE06's structures. A charge's periodic images are removed by this study's own solution of Komsa and Pasquarello's model for layered dielectrics. A band edge is the bulk's in the same functional, lined up by the potential in its layer. Every functional's start, top and end were solved with a search for lower electronic states. This is one step at one site of one model, and another mechanism can be lower. The energies have no vibrations, tunnelling or temperature.", "known_errors": "Against 10 measured activation energies of H₂'s reaction with dangling bonds and of the H's loss, with zero-point terms, HSE06 was 0.35 eV off on average (16% of their size). That missed our marks, but beat predicting no change between like cases. The others' mean misses were: HISS 0.36 eV (17%), r²SCAN 0.39 eV (18%). At the Si and Ge of a channel, its barriers counted from H₂ in the gas were on average 0.33 eV too low (21%), and its energies to free an H atom 0.48 eV too high (18%). Some of the measured barriers count from H₂ dissolved in the oxide, which could move that first error by 0.1 eV (6%) either way. Those are all in Si, SiGe, SiC or SiO₂, and no other material's, passivant's or step's energy was checked. This stack's HSE06 barrier for holes from Ge into amorphous Al₂O₃, as a mean over its interfaces, is 0.90 eV (28%) under one laboratory's measurement. In 162 cases drawn at random, a wider search from another seed found a top over 0.1 eV lower in r²SCAN for 11, by up to 1.05 eV (65% of its barrier). In 124 cases, VASP's r²SCAN barrier on the same structures differed by 0.01 eV on average (0.9%). A site alone was relaxed once from the clean stack's structure, with no search for lower forms. ", "notes": ["In HSE06 Ge4 doesn't end bare, but bonded to O173 too.", "The two paths differ in whether O135–Al165 changes, so some of the functionals' spread may come from that."], "conventions": "The reaction energy is the end's less the start's. Each is this route's own local minimum, with the reactants or the products side by side, and their lowest form can lie well under it. Atoms keep their numbers in the clean stack, but for added ones and the site's own H, which follow those, and z runs across the layers. Each near atom is given in one periodic image, so a bond may cross the cell's edge. An IAO charge is an atom's charge in our DFT code's intrinsic atomic orbitals. This thin cell's gap is wider than the bulk's, so it can hold a carrier on atoms that it would leave in a thick layer.", "bonds_in_HSE06": {"broken": ["Ge4–H243", "O173–H244"], "formed": ["Ge4–O173", "O135–Al165", "H243–H244"]}, "barrier_eV": {"HSE06": 1.41, "HISS": 1.54, "r²SCAN": 1.27}, "reverse_barrier_eV": {"HSE06": 0.2, "HISS": 0.18, "r²SCAN": 0.2}, "reaction_energy_eV": {"HSE06": 1.2, "HISS": 1.37, "r²SCAN": 1.07}, "eV over the neutral dangling bond alone, H₂ in the gas and a hole at the valence edge of Ge": {"start": {"HSE06": -1.06, "HISS": -1.45, "r²SCAN": -0.71}, "top": {"HSE06": 0.35, "HISS": 0.09, "r²SCAN": 0.56}, "end": {"HSE06": 0.14, "HISS": -0.08, "r²SCAN": 0.36}}, "agreement_of_the_functionals": {"spread_of_the_barrier": "0.27 eV, or 19% of HSE06's barrier", "all_give_the_reaction_energy_one_sign": true}, "paths": {"HSE06": {"distance_along_it_angstrom": [0.0, 0.86, 1.69, 2.55, 3.01, 3.96, 5.13], "uncorrected_energy_eV": [0.0, 0.13, 1.31, 1.44, 1.42, 1.32, 1.21], "lengths_angstrom": {"Ge4–O173": [3.24, 3.1, 2.94, 2.87, 2.76, 2.32, 2.04], "Ge4–H243": [1.53, 1.54, 1.79, 2.12, 2.29, 2.48, 2.71], "O135–Al165": [2.72, 2.68, 2.67, 2.65, 2.62, 2.54, 2.29], "O173–H244": [0.97, 0.98, 1.5, 2.08, 2.25, 2.52, 2.75], "H243–H244": [1.55, 1.39, 0.87, 0.76, 0.75, 0.75, 0.74]}}, "r²SCAN": {"distance_along_it_angstrom": [0.0, 0.07, 1.45, 2.35, 3.2, 3.9, 5.07], "uncorrected_energy_eV": [0.0, 0.0, 0.85, 1.3, 1.25, 1.17, 1.08], "lengths_angstrom": {"Ge4–O173": [3.24, 3.25, 2.88, 2.9, 2.7, 2.39, 2.07], "Ge4–H243": [1.53, 1.53, 1.68, 2.07, 2.34, 2.54, 2.72], "O173–H244": [0.98, 0.97, 1.21, 2.02, 2.36, 2.51, 2.77], "H243–H244": [1.55, 1.56, 1.04, 0.77, 0.75, 0.75, 0.74]}}}, "hydrogen's_vibrations_in_r²SCAN": {"moving_atoms_with_all_others_held": ["H243", "H244"], "harmonic_modes_per_cm": {"start": [508, 559, 922, 967, 2108, 3394], "top": ["94i", 368, 427, 751, 842, 3945], "end": [280, 335, 495, 562, 615, 4392]}, "zero_point_energy_to_add_eV": {"barrier": {"H": -0.132, "D": -0.093}, "reverse_barrier": {"H": -0.021, "D": -0.015}, "reaction_energy": {"H": -0.11, "D": -0.078}}}, "rates": {"about": "Estimates as (kT/h) exp(−barrier/kT), with any zero-point term above, and with no entropy or tunnelling. They are for atoms that already lie as at that end, so the supply of a reactant isn't in them. A barrier under 0.15 eV has none, nor has a path with no top between its ends, or an end that is held or that lies over a dip. The isotope ratio is from the harmonic partition functions of the modes above. An error of 0.1 eV is a factor of 18 at 125 °C, and of 6 at 400 °C.", "forward at 125 °C": {"log10_per_second": {"HSE06": -3.3, "HISS": -4.9, "r²SCAN": -1.5}, "spread_in_decades": 3.4, "rate_over_that_with_D_for_every_moving_H": 2.7}, "forward at 400 °C": {"log10_per_second": {"HSE06": 3.6, "HISS": 2.6, "r²SCAN": 4.6}, "spread_in_decades": 2.0, "rate_over_that_with_D_for_every_moving_H": 1.8}, "reverse at 125 °C": {"log10_per_second": {"HSE06": 10.7, "HISS": 10.9, "r²SCAN": 10.7}, "spread_in_decades": 0.2, "rate_over_that_with_D_for_every_moving_H": 1.6}, "reverse at 400 °C": {"log10_per_second": {"HSE06": 11.8, "HISS": 12.0, "r²SCAN": 11.8}, "spread_in_decades": 0.2, "rate_over_that_with_D_for_every_moving_H": 1.6}}, "electrons_in_HSE06": {"gap of Ge, eV": 0.67, "start": {"iao_charges": {"H243": -0.06, "H244": 0.38, "Ge4": 0.57, "O173": -0.78}}, "top": {"iao_charges": {"H243": 0.06, "H244": 0.06, "Ge4": 0.81, "O173": -0.95}, "localised orbitals over the valence edge of Ge": [{"eV": 0.69, "spin": "both", "filling": 0.0, "largest_shares": {"Ge4": 0.21, "Ge15": 0.08, "Ge10": 0.06, "Ge23": 0.04}}]}, "end": {"iao_charges": {"H243": 0.03, "H244": -0.01, "Ge4": 0.89, "O173": -0.83}}}, "ends_in_HSE06": {"start": [{"atom": "H243", "bonds_angstrom": {"Ge4": 1.531}}, {"atom": "H244", "bonds_angstrom": {"O173": 0.971}}, {"atom": "Ge4", "bonds_angstrom": {"H243": 1.531, "O110": 1.777, "Ge15": 2.459, "Ge10": 2.494}, "bond_angles_degrees": [96.6, 103.4, 109.4, 114.2, 115.5, 118.0]}, {"atom": "O173", "bonds_angstrom": {"H244": 0.971, "Al159": 1.764, "Al218": 1.879}, "bond_angles_degrees": [103.3, 108.3, 128.9]}], "end": [{"atom": "H243", "bonds_angstrom": {"H244": 0.743}}, {"atom": "H244", "bonds_angstrom": {"H243": 0.743}}, {"atom": "Ge4", "bonds_angstrom": {"O110": 1.811, "O173": 2.039, "Ge10": 2.432, "Ge15": 2.49}, "bond_angles_degrees": [93.0, 98.4, 110.1, 114.7, 114.9, 125.9]}, {"atom": "O173", "bonds_angstrom": {"Al159": 1.795, "Al218": 1.866, "Ge4": 2.039}, "bond_angles_degrees": [112.8, 117.5, 128.5]}]}, "near_atoms_in_HSE06_angstrom": {"start": {"H244": [-0.83, -0.84, 0.86], "H243": [0.68, -0.84, 0.49], "O173": [-1.64, -1.33, 0.65], "Ge4": [1.19, -0.24, 1.81], "O121": [-0.11, -1.69, -1.69], "O204": [-1.25, 0.64, -2.2], "O110": [2.4, 0.84, 1.09], "O111": [-2.3, 1.42, 0.48], "Al159": [-2.91, -0.15, 0.29], "Al218": [-1.04, -2.77, -0.39], "O190": [1.6, 0.44, -2.45], "Al184": [0.21, 1.54, -2.6], "Al136": [-1.73, -1.14, -2.33], "Al195": [1.45, -1.31, -2.38], "Ge10": [-0.58, 0.88, 3.17], "O181": [0.29, -3.49, 0.39], "O215": [2.94, -1.32, -1.31], "O172": [-3.28, -0.3, -1.44], "O166": [0.69, 3.04, -1.82], "Ge1": [-1.87, 2.51, 1.77], "Al191": [-2.85, 1.52, -1.99], "O145": [-2.23, -2.79, -1.75], "O108": [-0.98, 3.85, 0.75], "Ge15": [1.97, -2.05, 3.28], "O149": [-2.19, 3.16, -1.98], "Ge5": [3.55, 1.97, 1.88], "O118": [-4.55, -0.55, 0.65], "O135": [3.54, 2.2, -1.7], "O113": [-2.43, -3.9, 0.3], "Ge3": [-2.87, -4.27, 1.97], "Al165": [3.89, 1.89, -4.38]}, "top, those over 0.1 Å from the start": {"H244": [0.0, 0.0, 0.0], "H243": [0.59, 0.49, -0.04], "O173": [-1.46, -1.25, 0.77], "Ge4": [0.94, -0.21, 1.93], "O110": [2.29, 0.69, 1.26], "Al159": [-2.76, -0.24, 0.36], "Al218": [-1.0, -2.64, -0.24], "Ge10": [-0.8, 0.94, 3.22], "O181": [0.37, -3.43, 0.43], "Ge1": [-1.99, 2.53, 1.71], "O145": [-2.17, -2.75, -1.66], "Ge15": [1.84, -2.16, 3.17]}, "end, those over 0.1 Å from the start": {"H244": [-0.29, 1.47, 0.02], "H243": [0.41, 1.69, 0.08], "O173": [-1.09, -1.06, 0.74], "Ge4": [0.51, -0.39, 1.82], "O121": [0.03, -1.63, -1.72], "O204": [-1.15, 0.73, -2.18], "O110": [1.95, 0.47, 1.14], "O111": [-2.42, 1.48, 0.53], "Al159": [-2.64, -0.22, 0.4], "Al218": [-0.85, -2.58, -0.31], "O190": [1.76, 0.42, -2.52], "Al184": [0.36, 1.53, -2.61], "Al136": [-1.61, -1.05, -2.31], "Al195": [1.57, -1.32, -2.43], "Ge10": [-0.88, 0.95, 3.3], "O181": [0.45, -3.41, 0.42], "O215": [3.05, -1.36, -1.37], "O172": [-3.11, -0.26, -1.34], "O166": [0.92, 2.99, -1.83], "Ge1": [-2.05, 2.58, 1.82], "Al191": [-2.78, 1.56, -1.89], "O145": [-2.11, -2.66, -1.62], "O108": [-1.09, 3.92, 0.84], "Ge15": [1.7, -2.15, 3.11], "O149": [-2.17, 3.23, -1.84], "Ge5": [3.19, 1.72, 1.72], "O118": [-4.32, -0.69, 0.71], "O135": [3.78, 2.12, -2.05], "O113": [-2.33, -3.76, 0.39], "Al165": [4.01, 1.89, -4.32]}}, "other_routes_in_r²SCAN": ["Its top lies 0.01 eV over the given one's, and in it Ge4–O173 also forms."], "run_times": ["r²SCAN relaxation in our DFT code (242 atoms): 102 s on 16 vCPUs (AMD EPYC).", "r²SCAN single point with a search for lower states in our DFT code, 2 runs (241 to 242 atoms): 150 to 388 s each on 16 vCPUs (AMD EPYC, Intel Xeon 6975P-C).", "sketches of the reaction's routes from a model of springs: 5 s on 2 vCPUs (AMD EPYC).", "searches for saddles and their ends with a learned potential, and not DFT (243 atoms): 31 s on one shared H100.", "r²SCAN single point in our DFT code, 3 runs (243 atoms): 60 to 104 s each on 16 vCPUs (AMD EPYC, Intel Xeon).", "r²SCAN relaxation of a reaction's end in our DFT code, 7 runs (241 to 243 atoms): 164 to 466 s each on 16 vCPUs (AMD EPYC, Intel Xeon, Intel Xeon 6975P-C).", "r²SCAN elastic band in our DFT code, 2 runs (243 atoms): 70 to 95 s each on one H100.", "r²SCAN single point with a search for lower states in our DFT code, 3 runs (243 atoms): 14 to 22 s each on one H100.", "HSE06 relaxation in our DFT code (242 atoms): 231 s on 32 vCPUs (AMD EPYC).", "HSE06 single point with a search for lower states in our DFT code, 4 runs (242 to 243 atoms): 45 to 51 s each on one H100.", "HSE06 relaxation of a reaction's end in our DFT code (243 atoms): 648 s on 32 vCPUs (Intel Xeon).", "HSE06 relaxation of a reaction's end in our DFT code, 2 runs (241 to 243 atoms): 17 to 26 s each on one H100.", "HSE06 elastic band in our DFT code (243 atoms): 130 s on one H100.", "HSE06 single point with a search for lower states in our DFT code (241 atoms): 1,508 s on 32 vCPUs (Intel Xeon).", "HISS single point with a search for lower states in our DFT code, 4 runs (241 to 243 atoms): 60 to 97 s each on one H100.", "HISS single point with a search for lower states in our DFT code (242 atoms): 83 s on one H200.", "r²SCAN displacements of hydrogen in our DFT code, 3 runs (243 atoms): 534 to 1,591 s each on 16 vCPUs (AMD EPYC, Intel Xeon)."]}